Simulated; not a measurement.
{"formula": "Ca2Pd2AgAu5", "space_group": "P4/mbm", "property": "optical response and colour of a metal", "method": {"name": "r²SCAN", "program": "dft", "known_error": "In our tests on 21 metals, its reflectance near 633 nm missed the measured one by 4 percentage points in the median, but by 19 to 28 in copper, TiN and AuAl₂, and in an earlier test by 38 in VN."}, "notes": ["The spectrum is that of independent particles, without local fields or spin–orbit coupling. The free electrons' damping isn't calculated, but taken as 0.1 eV. The transitions between bands are smeared by 0.1 eV, and their lifetimes, which would smooth peaks and dips, are left out.", "A reflectance is a flat surface's at normal incidence, and the colour is that of its mirror reflection in daylight. They and ε are means over polarisations. The film is free-standing and has that mean ε, and the sunlight is AM1.5G. The sphere is far smaller than the wavelength, and a value for a range is a mean over photon energy.", "r²SCAN puts the filled d bands of Au too high, so any transitions from them begin too low, in a true metal by some tenths of an eV.", "The lowest plasmon is taken as the first energy at which ε₁ rises through zero with an ε₂ under 2, or under 5 if that zero is sharp."], "structure": {"cell": {"a": 9.567, "c": 4.234}, "sites": [["Ca", "4g", 0.1734, 0.6734, 0], ["Pd", "4g", 0.3744, 0.8744, 0], ["Ag", "2a", 0, 0, 0], ["Au", "2c", 0, 0.5, 0.5], ["Au", "8j", 0.0638, 0.2009, 0.5]], "relaxed_in": "r²SCAN", "starting_structure": "a calculated one from the Alexandria database"}, "values": {"unscreened_plasma_energy_of_free_electrons_eV": 4.61, "least_unscreened_plasma_energy_over_polarisations_eV": 4.13, "polarisation_of_plasmon_and_onset": "across c", "lowest_plasmon_eV": null, "interband_onset_eV": null, "reflectance_percent": {"450 nm": 45, "550 nm": 49, "633 nm": 56, "650 nm": 58}, "permittivity_at_633_nm": {"ε1": -5.2, "ε2": 10}, "interband_ε2": {"0.5 eV": 97, "0.75 eV": 48, "1 eV": 31, "1.25 eV": 18, "1.5 eV": 13, "2 eV": 9.7, "3 eV": 9.8, "5 eV": 4.4}, "plasmonic_quality_−ε1/ε2_at_633_nm": 0.52, "colour_CIELAB": {"L*": 76, "a*": 3, "b*": 5, "C*": 6}, "sunlight_absorbed_by_an_opaque_piece_percent": 35, "daylight_through_a_10_nm_film_percent": 39, "width_of_hyperbolic_range_eV": 0.0, "absorption_of_a_small_sphere_in_water_um2_per_um3": {"400 to 700 nm": 26, "700 to 1350 nm": 5.5}, "mean_interband_ε2_from_800_to_2500_nm": 35}, "ground_state": {"method": "r²SCAN", "program": "dft", "energy_above_hull_meV_per_atom": 20, "magnetic_order": "none"}, "notes_on_the_results": {"notes": ["The free electrons' plasma energy is 4.61 eV (4.8 across c and 4.1 along c). The plasmon is given for light polarised across c, where the crystal conducts best. That polarisation's ε₁ first rises through zero at 8.16 eV, but with an ε₂ of 2.5 that is too damped to count as a plasmon. With such a loss a zero counts only if its width is under a fifth of its energy, and this one's width is 6.77 eV. That polarisation has no plasmon up to 24 eV.", "For light polarised across c, the ε₂ of the transitions between bands is already over 1 at 0.3 eV, the lowest energy that is looked at, so no onset is given.", "The absorption of a small sphere of it in water has no strong, clear peak between 0.5 and 5 eV, but rises to 90 μm² per μm³ by 5 eV. The sphere's plasmon needs ε₁ near −3.5 and a small ε₂.", "From 6.04 eV to 8 eV, the highest that is looked at, ε₁ is negative for one polarisation and positive for another. But to count as hyperbolic it has to be larger in size than ε₂ in both, and no such range is 0.05 eV wide. Within that stretch it comes nearest at 7.29 eV, where ε is −0.52 + 2.9i across c and 0.48 + 2.7i along c."]}, "run_times": {"this_property": ["r²SCAN single point with independent-particle optics (20 atoms, 160 k-points, 80-point k-mesh for the optics, 324 bands, k·p interpolation between the k-points): 8.0 min on 4 vCPUs (Intel Xeon)."]}}